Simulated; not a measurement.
{"formula": "Cs2W3O9(TeO3)", "space_group": "P6_3", "property": "the elastic constants, and the bulk, shear and Young's moduli, in a hybrid", "method": {"name": "small strains in a hybrid, starting from the crystal as relaxed in r²SCAN0", "program": "dft", "run_in": "r²SCAN0", "as_run": ["The DFT code strained the relaxed crystal in r²SCAN0. Its stresses are corrected for a coarse k-mesh by runs of r²SCAN."], "by_quantity": ["bulk modulus: r²SCAN0, Hill's mean"], "in_general": "The crystal is strained slightly along each independent direction, in the hybrid that relaxed it and its own magnetic order. Each cell's atoms are relaxed on a coarse k-mesh, and r²SCAN's change of stress on a fine one corrects for that, except in a magnetic or correlated insulator, or where a strain nearly closes r²SCAN's gap. The moduli are Hill's means at 0 K. The DFT code relaxes the crystal and each strained cell's atoms, and gives the stresses. Our own scripts combine them and fit the constants."}, "notes": ["The DFT code strained the relaxed crystal in r²SCAN0. Its stresses are corrected for a coarse k-mesh by runs of r²SCAN."], "caution": "Some of these results are doubtful; see the notes after them.", "structure": {"cell": {"a": 7.29, "c": 12.524}, "sites": [["Cs", "2b", "1/3", "2/3", 0], ["Cs", "2b", "1/3", "2/3", 0.362], ["W", "6c", 0.1462, 0.3384, 0.6668], ["Te", "2a", 0, 0, 0.4325], ["O", "6c", 0.0899, 0.5482, 0.63], ["O", "6c", 0.1218, 0.2481, 0.1748], ["O", "6c", 0.1271, 0.8676, 0.5035], ["O", "6c", 0.1924, 0.387, 0.8015]], "relaxed_in": "r²SCAN0", "starting_structure": "a measured one from the Crystallography Open Database"}, "values": {"bulk_modulus_in_GPa": 59, "shear_modulus_in_GPa": 31, "Young's_modulus_in_GPa": 79}, "notes_on_the_results": {"notes": ["Elastic constants in GPa (atoms relaxed under strains of about 1%, x along a and y in the plane of a and b): C₁₁ = 164, C₁₂ = 70.3, C₁₃ = 30.2, C₃₃ = 51.7, C₄₄ = 20.2.", "A polycrystal, by Hill's mean: bulk modulus 59.4 GPa, shear modulus 30.7 GPa, Young's modulus 78.6 GPa, Poisson's ratio 0.28. The crystal is so anisotropic that the mean is only a rough guide, since Reuss's and Voigt's bounds put the bulk modulus between 47.5 and 71.4 GPa.", "Held at the hybrid's lattice and not its own, and with its atoms relaxed, r²SCAN gives a bulk modulus of 62.8 GPa and a shear modulus of 33.0 GPa."]}, "run_times": {"this_calculation": ["r²SCAN relaxation in a fixed cell for the elastic constants, 5 runs (36 atoms, 48 k-points): from 30 s (6 steps) to 3.2 min (8 steps) on 16 vCPUs, summing to 6.8 min.", "r²SCAN0 relaxation in a fixed cell for the elastic constants, 4 runs (36 atoms, 4 k-points): from 30 s to 38 s (both of those: 6 steps) on 16 vCPUs, summing to 2.3 min.", "r²SCAN single point for the elastic constants, 6 runs (36 atoms): from 11 s (4 k-points) to 48 s (48 k-points) on 4 vCPUs (Intel Xeon), summing to 2.6 min.", "r²SCAN single point for the elastic constants, 2 runs (36 atoms, 48 k-points): 28 to 31 s each on 16 vCPUs.", "Together these used 2.9 vCPU-hours."]}}